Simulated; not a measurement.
{"formula": "Ge4SeS3", "space_group": "P-1", "property": "vacancy", "of": {"defect": "Ge vacancy", "charge": 0}, "method": {"name": "r²SCAN+rVV10 supercell, relaxed in a fixed cell", "program": "dft", "known_error": "In 25 pure metals the vacancy's energy was 0.3 eV from the measured one on average and up to 1.1 eV off, and five vacancies other than O's in compounds with a gap were 0.2 to 1.1 eV too low; no alloy or metallic compound was checked, and of magnetic compounds only two oxides, whose O vacancies were 0.3 and 0.9 eV too high."}, "notes": ["Only the neutral defect was calculated, though in a crystal with a gap a charged one may cost less.", "An element's sites are numbered in the order in which the structure lists them.", "The remaining notes are on the crystal's structure and ground state.", "The gap in r²SCAN+rVV10 is typically 20 to 30% too narrow, by our tests."], "values": {"formation_energy_with_its_atom_put_in_its_element_eV": null, "element_as": null, "change_of_net_moment_muB": null}, "structure": {"cell": {"a": 5.772, "b": 5.772, "c": 11.264, "alpha": 101.97, "beta": 101.65, "gamma": 101.43}, "sites": [["Ge", "2i", 0.114, 0.2517, 0.117], ["Ge", "2i", 0.2436, 0.624, 0.6295], ["Ge", "2i", 0.2426, 0.8628, 0.3712], ["Ge", "2i", 0.3783, 0.2492, 0.8776], ["Se", "2i", 0.2989, 0.2984, 0.3498], ["S", "2i", 0.194, 0.2135, 0.6569], ["S", "2i", 0.2077, 0.6945, 0.1495], ["S", "2i", 0.2967, 0.8087, 0.8512]], "relaxed_in": "r²SCAN+rVV10", "starting_structure": "an ordered model of a disordered alloy, made by putting other elements into a structure from the Materials Project or the Crystallography Open Database and relaxing it with the learned potential PET-OMat"}, "ground_state": {"method": "r²SCAN+rVV10", "program": "dft", "energy_above_hull_meV_per_atom": 27, "magnetic_order": "none"}, "notes_on_the_results": {"notes": ["Its energy isn't settled. Of the 39 atoms over 5.3 Å away, it moves 1 by more than the 0.5 Å that is allowed. The largest such move is Ge's 0.54 Å, so the supercell may be too small for it, or the crystal unstable. In a supercell of 64 atoms that repeats every 11.5 Å, the calculation gave 1.29 eV for the vacancy on Ge4, against Ge (space group Fd-3m). A lone vacancy's energy in this crystal may be very different, so nothing here counts as a value. A learned potential (PET-OMat) gave DFT its first guess. Nine further starting structures for DFT, on three of the sites, had a new bond between two of the vacancy's anions. Those gave no clearly lower form."]}, "run_times": {"this_property": ["The learned potential PET-OMat, relaxations of a supercell with a vacancy (63 atoms, 4 defect positions): 87 s on 16 vCPUs (AMD EPYC).", "r²SCAN+rVV10 relaxation in a fixed cell, 22 runs (8 k-points): from 56 s (63 atoms, 6 steps) to 2.3 min (63 atoms, 16 steps) on 16 vCPUs, summing to 30 min.", "r²SCAN+rVV10 single point, 54 runs: from 6 s (16 atoms, 72 k-points) to 2.6 min (63 atoms, 8 k-points, spin-polarised) on 16 vCPUs, summing to 60 min.", "r²SCAN+rVV10 single point (16 atoms, 32 k-points): 10 s on 4 vCPUs (AMD EPYC 9R45).", "Together these used 25 vCPU-hours.", "Its runs, timed or not, include those on the perfect crystal, but not any shared ones behind its element's energy."]}}